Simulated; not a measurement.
{"film": "Ru", "face": "Ru(0001)", "precursor": "[RuCl2(CO)3]2", "co_reactants": ["N2H4"], "about": "A calculated cycle of thermal atomic layer deposition (ALD), in growth on one face of the film itself, so it says nothing of nucleation on another material. Its values are calculated, and use a measurement only where they say so. The precursor and the process may never have been tried, and volatility wasn't calculated. * marks an adsorbed species, (g) a gas and (s) a solid. Formulas show which atoms are joined, and no multiple bonds.", "caveat": "In rev-vdW-DF2's tests of this slab with Cl, CO and an adatom, a finer k-mesh than the energies' moved an energy of adsorption by up to 0.01 eV (0.5%), a wider cell (where the site was the same) by 0.01 eV (0.6%), and more held layers by 0.07 eV (3.3%), where the percentages are of those energies' mean size.", "series": ["Thermal ALD on Ru(0001) with N2H4, in which the metal's precursor changes", "Thermal ALD on Ru(0001) from [RuCl2(CO)3]2, in which the co-reactant changes", "Thermal ALD from [RuCl2(CO)3]2 and N2H4, in which the film or its face changes"], "conditions": "[RuCl2(CO)3]2 at 10 Pa for 2 s, then N2H4 at 100 Pa for 10 s, each followed by 5 s in vacuum. Single RuCl2(CO)3 units are in equilibrium with larger molecules, which are taken to land as such units with no barrier.", "method": {"slab": "The slab was cut from the crystal at rev-vdW-DF2's lattice (a = 2.711, c = 4.276 Å), and is 6.4 Å thick, with its lowest 50% of atoms held.", "dft": "Plane-wave PAW DFT in our DFT code. Each adsorbed fragment and each step was calculated alone on a slab about 11 to 14 Å wide. Learned potentials proposed poses and paths, and rev-vdW-DF2 gave the structures and the adsorbates' harmonic vibrations. r²SCAN+rVV10, optB88-vdW and RPBE are single points on those. optB88-vdW is close kin to rev-vdW-DF2, so their agreement shows little. RPBE has no dispersion, and can leave a molecule unbound on those structures, which acts as a false barrier to its landing, so its kinetics means little for bulky precursors.", "network": "The steps were listed by rule: the loss of each ligand, the scissions of small fragments, chosen transfers of H and of ligands, and the ways to volatile products. A step outside that list may be faster. A metal complex or silane that any of our cycles doses is taken only in the pose in which it lands, even where a step makes it on the face. Some have a form that is lower by 0.2 to about 2 eV, so such a step can be far too slow. No step here joins C* to C2*, which can matter. ", "rates": "Harmonic transition-state theory, on the adsorbates' own modes less a saddle's lowest, with those under 50 cm⁻¹ raised to that, and ideal gases with their full entropy. There's no tunnelling, and equivalent paths count once. Diffusion and a molecule's landing in its adsorbed state are assumed to have no barrier. An atom joins or leaves a solid, with no barrier, as a bare adatom. On a flat face a lone one usually lies well above the solid, so the last ligand may leave more easily at a real step or island. A metal atom can also do so with one of the face's O, as at a kink, and in a further run with one halogen. Either can give etching, which may or may not be real. Where DFT's layers of a compound film's own elements, or of Al or Zn, gather into islands, atoms also pass straight between those and the solids, which can speed etching as well as growth, though a step's values are a lone adatom's. Other atoms first have to leave theirs.", "simulation": "Our own mean-field rate equations, with 15 sites a nm² and nothing fitted to measurements, ran from the clean face for up to 100 cycles. Residues can go on building up for thousands, so even a growth that isn't marked as still changing may later fall, or stop. By-products never return, one with a metal, Si or B but no C or H leaves no faster than its vapour pressure in that functional allows (where it isn't also a reactant, and the calculated solids and 100 Pa of O2 can make it up; RPBE's is often many powers of ten above the others', and can give false etching), and the face keeps its structure. In a cycle, residues stay on top and block the face, and a solid that their chemical potentials favour is only noted. The precursor was also run by itself, on the steps that all its cycles on this face share, and once more with its metal's carbides, nitrides, oxides and phosphides free to grow and one atomic layer of the film within reach. Any carbon of its own can also become graphite, with no barrier, in a third such run, and in no other. In those three its own O, and its N except on a nitride, are crowded as its other fragments are. No other solid has a surface of its own, so the model can miss the growth of an oxide that ends a real window. The cycles ended sooner only where they repeated exactly, or were very slow to integrate. Any others are marked as still changing if their deposit varied by over 5% plus 0.005 atoms a nm² in the last 30, unless they swing. A swing's mean can depend on the time steps. Bare foreign adatoms that are under 1e-20 a site name no solid, unless the face also holds islands of them, or bare carbon chains. A gas whose solids weren't calculated is assumed to have another halide's vapour pressure: RuCl3 takes RuI3's. In rev-vdW-DF2 at 300 °C, 37 pairs of one metal's like chlorides, bromides and iodides, of which at least one was under 100 Pa, differed by a mean 0.8 powers of ten (6% of the free energy of vaporisation), and Mo's and Rh's fluorides by up to 4.", "crowding": "A fragment's binding weakens as in DFT's layers of it, or of one with the same two or more atoms other than H, and steeply beyond the densest, which a small cell can make too sharp for a large ligand. Any other, and NH3, is raised by the layer's spreading pressure times its van der Waals footprint, and if it's volatile by at most its binding. Any attraction in DFT's layers is left out, unless single atoms gather into islands. A gas with a calculated vapour pressure counts as volatile above 1e-4 Pa, a sharp switch that can itself start or stop the growth. Only this cycle's own layers lend their curves, so another cycle on this face may crowd the same fragment differently. A molecule that may lie on top of the layer takes almost no room, so one that evaporates slowly can pile up past a layer. A metal complex's saddle is raised as its reactants are, and any other by the mean of its two sides. There are no hydrogen bonds between unlike species, so NH3 and H2O are hindered too much. In 5678 of our rev-vdW-DF2 calculations of a fragment or a saddle in a layer of another, made after this rule was chosen, the mean rise was 0.52 eV, and 0.80 eV by this rule, whose mean error was 0.50 eV (77% of the rises' mean size). 40% of those layers were of O, CO, Cl or F, and 75% on pure metals. A full layer can jam, since a step's products need their whole size in it, which can give a false lack of growth. Growth can be very sensitive to those sizes: making one residue 7% smaller cut one cycle's a hundredfold, and giving fragments that differ only in H their own sizes, in place of one, moved some onsets by over 200 K, in several functionals alike. The model also assumes that H crowds only H, that bare metal atoms crowd only each other, that a co-reactant's own O, N, halogen, Si, B, Al or Zn species crowd only each other (but for O beside a halide or oxide precursor), and that all the rest crowd each other. In DFT's layers those groups do crowd each other. The assumption stands in for a real layer's defects and for reactions on top of it, so the groups' amounts can add up to more than a real face holds. One further run has a single group."}, "checks_against_measurements": ["This model missed our pass mark against published processes (70% of each outcome right, and temperatures within 50 K, better than guessing their median and 75% in order). So did an earlier version, whose cases guided its changes. It ran at its own doses, on flat faces, and is fitted to no case, but wasn't built blind to any. Growth counted, self-limited or not, at any temperature that the paper tried, unless one foreign solid stayed favoured. The figures are rev-vdW-DF2's. Its new cases are too few for a pass. Of 6 processes that grew the metal, it grew it in 3, but all of those are just old cases with one more dose. In 6 that grew an oxide or a nitride, it grew no metal, but nothing else either. For 7 precursors, its temperatures of decomposition were a mean 219 K from the published ones (42% of the absolute temperature; +162 K with its sign), or 120 K (23%; +40 K) if their carbon can become graphite, against 85 K for guessing their median. Many of the published ones are only upper bounds, and one is disputed. On the old cases, which are no test of the changes, it grew the metal in 19 of the 24 that did (RPBE in 4, and rev-vdW-DF2 in 2 if every adsorbate crowds every other), and wrongly in 3 of the 11 that didn't. It was off by 78 K (16%; +58 K) in 18 lowest reported temperatures of growth, against 47 K for guessing, and by 267 K (50%; +255 K) in 8 of decomposition, or 126 K (24%; +37 K) with graphite, against 86 K. Temperatures outside 50 to 650 °C count as those ends, and without graphite 9 of the 15 precursors didn't decompose below 650 °C. Most of the processes that grew the metal burn the ligands of Ru, Rh or Ir, and none confirms the model's growth from a chloride, or of a silicide or an aluminide.", "Against the tabulated enthalpies of 26 whole reactions of 12 precursors (halides, carbonyls and RuO₄), for each molecule of precursor, the mean absolute error was 1.57 eV (47% of the mean size) in rev-vdW-DF2, 1.59 (47%) in r²SCAN+rVV10, 1.94 (57%) in optB88-vdW and 1.76 (52%) in RPBE. Every one was too far uphill in every method, so the methods' spread doesn't show this error. VASP repeated three of them in all but RPBE, and was a further 0.05 to 0.36 eV uphill (2% to 13% of the error). In rev-vdW-DF2, 93 differences between them of over 0.3 eV (5.1 on average) were 15% off, and 95% had the right sign. So rev-vdW-DF2 missed our pass mark (0.5 eV and 15%). For 3 that burn two precursors' ligands, the mean absolute error was 5.53 eV (8.9% of the mean size) in rev-vdW-DF2, 4.46 (7.1%) in r²SCAN+rVV10, 5.67 (9.1%) in optB88-vdW and 4.88 (7.8%) in RPBE. So rev-vdW-DF2 missed our pass mark (the same).", "Against 15 barriers of small molecules on Ru, Rh, Ir and NiAl, derived from measurements (three are those of functionals that match molecular beams, one of them RPBE), the mean absolute error was 0.41 eV (46% of the mean size) in rev-vdW-DF2, 0.50 (55%) in r²SCAN+rVV10, 0.35 (39%) in optB88-vdW and 0.16 (18%) in RPBE. On average rev-vdW-DF2 put the 7 from the gas 0.56 eV (77%) too low, the 5 splittings on the surface 0.29 eV (31%) too low and the 3 recombinations 0.28 eV (22%) too high. In rev-vdW-DF2, 29 differences between them of over 0.2 eV (0.87 on average) were 58% off, and 86% had the right sign. So rev-vdW-DF2 missed our pass mark (0.2 eV and 25%, with differences under 50% off and 85% right in sign). RPBE met it. Trends between faces are barely tested. No measured case had a halogen, a precursor or a large ligand, or was on Mo or a silicide.", "Against 9 binding energies of H, O and small molecules on Ru, Rh and Ir, derived from measurements, the mean absolute error was 0.33 eV (29% of the mean size) in rev-vdW-DF2, 0.49 (43%) in r²SCAN+rVV10, 0.33 (29%) in optB88-vdW and 0.29 (25%) in RPBE. In rev-vdW-DF2, all of them were too strong. RPBE's error is mostly that of NH₃ and two alkanes, which it binds too weakly or not at all. In rev-vdW-DF2, 7 differences between them of over 0.2 eV (0.61 on average) were 25% off, and 100% had the right sign. So rev-vdW-DF2 missed our pass mark (0.2 eV and 25%, with differences under 50% off and 85% right in sign). Trends between faces are barely tested. No measured case had a halogen, a precursor or a large ligand, or was on Mo or a compound."], "this_network": {"fragments": 62, "steps": {"with a saddle": 94, "with no saddle on their lowest proposed path": 4, "with an estimated top": 5, "dropped, since a fragment of theirs falls apart by itself": 1, "left out for want of a value": 2}, "layers": 17, "left_out": ["N2H4* + Cl* → NH2NH* + HCl*", "NH3* + Cl* → NH2* + HCl*"]}, "how_steps_are_given": "Each functional's list is the reaction energy and the barrier (electronic, in eV), and log10 of the rate constant per second at 200, 300 and 400 °C. All are for the bare face, and count from reactants that lie apart, so crowding changes them. A rate is the constant times each reactant's coverage, and a landing's is for one site at its dose's pressure. The bonds and the prefactor are rev-vdW-DF2's, and the prefactor goes with the electronic barrier at 300 °C. The lists of fastest steps rank only scissions, chosen transfers and desorption, and not additions or most other reverse steps, which may be faster.", "cycle": {"simulation": "rev-vdW-DF2's at 275 °C", "outcome": "self-limited growth", "its last cycle's balance for each Ru atom, to two figures, without traces but with side reactions, which an endless supply of gas can make huge": "0.083 [RuCl2(CO)3]2(g) + 0.83 RuCl2(CO)3(g) + 7.8 N2H4(g) → Ru(s) + 0.23 Cl2(g) + 1.4 NHNH(g) + 3 CO(g) + 13 H2(g) + 6.4 N2(g) + 1.5 HCl(g)", "doubt": "For its gases to leave at 275 °C, the model's crowding has to weaken their binding: Cl2's by at least 3.3 eV. On a real face they may stay, or react in another way.", "route": "One closed route along that cycle's net flows, for one unit of Ru. Others run beside it, so its net reaction needn't be the balance.", "net": {"reaction": "RuCl2(CO)3(g) + 1/2 N2H4(g) → Ru(s) + 3 CO(g) + 1/2 N2(g) + 2 HCl(g)", "electronic energy, and free energy at 200, 300 and 400 °C with each gas at 1 bar, in eV": {"rev-vdW-DF2": [2.12, -0.87, -1.41, -1.94], "r²SCAN+rVV10": [2.4, -0.59, -1.13, -1.66], "optB88-vdW": [2.12, -0.87, -1.41, -1.95], "RPBE": [1.86, -1.14, -1.68, -2.21]}, "agreement": "The functionals agree on the sign at 300 °C, where they differ by up to 0.55 eV, or 39% of its mean size.", "by_other_methods": {"about": "Enthalpy at 298 K, partly from measurement. The gases and the solid's free atoms are in each method, in Gaussians, with rev-vdW-DF2's vibrations. The atoms condense by their elements' measured enthalpies of sublimation (CRC Handbook, 2000), and a compound forms from its elements in rev-vdW-DF2. It has no spin–orbit coupling, whose lowering of a heavy atom would put deposition further downhill. No rate or simulation uses it. Against the tabulated enthalpies of 12 reductions of gaseous halides and oxides by H₂, the mean absolute error was 0.46 eV (20% of the mean size) in ωB97M-V, 0.55 (23%) in ωB97M(2) and 0.35 (15%) in CCSD(T). So ωB97M-V missed our pass mark (0.5 eV and 15%). On the 26 reactions by which the slabs' methods were checked, the mean absolute error was 0.72 eV (21% of the mean size) in ωB97M-V, 0.85 (25%) in ωB97M(2) and 0.32 (9.4%) in CCSD(T). On the 3 that burn ligands, the mean absolute error was 1.68 eV (2.7% of the mean size) in ωB97M-V, 1.68 (2.7%) in ωB97M(2) and 0.32 (2.1%) in CCSD(T) (on the 1 that gave a value). No scored case had Rh or Ir.", "enthalpy_at_25_°C_eV": {"CCSD(T)": 0.43, "ωB97M-V": 0.21, "ωB97M(2)": 0.82}}}, "doses": [{"dose": "[RuCl2(CO)3]2", "sum": "RuCl2(CO)3(g) → Ru(s) + 3 CO(g) + 2 Cl*", "steps": [{"step": "RuCl2(CO)3(g) → RuCl2(CO)3*", "rev-vdW-DF2": [-4.84, 0.0, 1.3, 2.9, 3.6], "r²SCAN+rVV10": [-5.38, 0.0, 0.2, 2.0, 3.1], "optB88-vdW": [-4.75, 0.0, 0.9, 2.5, 3.5], "RPBE": [-2.7, 0.0, 3.7, 3.7, 3.6]}, {"step": "RuCl2(CO)3* → RuCl2(CO)2* + CO*", "note": "In DFT further bonds parted beyond its top.", "rev-vdW-DF2": [-0.64, 0.2, 10.5, 10.9, 11.1], "r²SCAN+rVV10": [-0.75, 0.15, 11.0, 11.3, 11.5], "optB88-vdW": [-0.64, 0.2, 10.5, 10.9, 11.1], "RPBE": [-0.65, 0.19, 10.6, 11.0, 11.2], "bonds_at_the_saddle": "Ru–C 3.13 Å", "log10_prefactor": 12.7}, {"step": "RuCl2(CO)2* → RuCl2(CO)* + CO*", "rev-vdW-DF2": [0.32, 0.51, 8.2, 9.2, 9.8], "r²SCAN+rVV10": [0.33, 0.54, 7.9, 8.9, 9.6], "optB88-vdW": [0.36, 0.52, 8.2, 9.1, 9.8], "RPBE": [0.26, 0.52, 8.1, 9.1, 9.7], "bonds_at_the_saddle": "Ru–C 3.18 Å", "log10_prefactor": 13.7}, {"step": "RuCl2(CO)* → RuCl2* + CO*", "rev-vdW-DF2": [-0.4, 0.15, 11.1, 11.4, 11.7], "r²SCAN+rVV10": [-0.45, 0.12, 11.4, 11.7, 11.9], "optB88-vdW": [-0.48, 0.1, 11.7, 11.9, 12.1], "RPBE": [-0.68, 0.0, 12.7, 12.7, 12.8], "bonds_at_the_saddle": "Ru–C 2.41 Å", "log10_prefactor": 12.7}, {"step": "RuCl2* → RuCl* + Cl*", "rev-vdW-DF2": [-0.32, 0.3, 9.5, 10.0, 10.4], "r²SCAN+rVV10": [-0.29, 0.32, 9.3, 9.9, 10.3], "optB88-vdW": [-0.29, 0.33, 9.2, 9.8, 10.2], "RPBE": [-0.48, 0.38, 8.6, 9.3, 9.8], "bonds_at_the_saddle": "Ru–Cl 3.02 Å", "log10_prefactor": 12.7}, {"step": "RuCl* → Ru* + Cl*", "rev-vdW-DF2": [-0.14, 0.43, 7.8, 8.6, 9.1], "r²SCAN+rVV10": [-0.18, 0.39, 8.2, 8.9, 9.4], "optB88-vdW": [-0.07, 0.47, 7.3, 8.2, 8.8], "RPBE": [0.21, 0.77, 4.1, 5.5, 6.5], "bonds_at_the_saddle": "Ru–Cl 2.69 Å", "log10_prefactor": 12.3}, {"step": "CO* → CO(g)", "times": "3", "rev-vdW-DF2": [2.03, 2.03, -5.3, -1.7, 0.8], "r²SCAN+rVV10": [2.22, 2.22, -7.3, -3.4, -0.6], "optB88-vdW": [1.99, 1.99, -4.8, -1.3, 1.1], "RPBE": [1.65, 1.65, -1.2, 1.7, 3.7], "log10_prefactor": 16.2}, {"step": "Ru* → Ru(s)", "reaction_energy_eV": {"rev-vdW-DF2": -1.34, "r²SCAN+rVV10": -1.37, "optB88-vdW": -1.26, "RPBE": -1.24}}]}, {"dose": "N2H4", "sum": "1/2 N2H4(g) + 2 Cl* → 1/2 N2(g) + 2 HCl(g)", "steps": [{"step": "N2H4(g) → N2H4*", "times": "1/2", "rev-vdW-DF2": [-1.74, 0.0, 5.2, 5.1, 5.1], "r²SCAN+rVV10": [-1.91, 0.0, 5.2, 5.1, 5.1], "optB88-vdW": [-1.68, 0.0, 5.2, 5.1, 5.1], "RPBE": [-0.78, 0.0, 5.2, 5.1, 5.1]}, {"step": "N2H4* → NH2NH* + H*", "times": "1/2", "rev-vdW-DF2": [-0.74, 0.86, 6.3, 7.6, 8.4], "r²SCAN+rVV10": [-0.81, 0.93, 5.6, 7.0, 7.9], "optB88-vdW": [-0.68, 0.9, 5.9, 7.2, 8.2], "RPBE": [-0.61, 0.92, 5.7, 7.1, 8.0], "bonds_at_the_saddle": "N–H 1.53 Å", "log10_prefactor": 15.1}, {"step": "NH2NH* → NHNH* + H*", "times": "1/2", "rev-vdW-DF2": [-0.03, 1.23, 3.0, 4.9, 6.3], "r²SCAN+rVV10": [-0.07, 1.34, 1.8, 3.9, 5.4], "optB88-vdW": [0.04, 1.27, 2.6, 4.6, 6.0], "RPBE": [0.05, 1.29, 2.4, 4.4, 5.8], "bonds_at_the_saddle": "N–H 1.52 Å", "log10_prefactor": 15.7}, {"step": "NHNH* → NHN* + H*", "times": "1/2", "rev-vdW-DF2": [-0.15, 1.04, 4.1, 5.7, 6.9], "r²SCAN+rVV10": [-0.22, 1.08, 3.6, 5.4, 6.6], "optB88-vdW": [-0.13, 1.08, 3.7, 5.4, 6.6], "RPBE": [-0.17, 1.03, 4.1, 5.8, 6.9], "bonds_at_the_saddle": "N–H 1.46 Å", "log10_prefactor": 14.8}, {"step": "NHN* → N2* + H*", "times": "1/2", "rev-vdW-DF2": [-0.78, 0.92, 5.7, 7.1, 8.1], "r²SCAN+rVV10": [-0.8, 0.98, 4.9, 6.5, 7.6], "optB88-vdW": [-0.84, 0.93, 5.5, 6.9, 8.0], "RPBE": [-1.08, 0.95, 5.3, 6.8, 7.8], "bonds_at_the_saddle": "N–H 1.45 Å", "log10_prefactor": 15.1}, {"step": "N2* → N2(g)", "times": "1/2", "rev-vdW-DF2": [0.74, 0.74, 8.0, 9.2, 10.1], "r²SCAN+rVV10": [0.84, 0.84, 7.0, 8.4, 9.3], "optB88-vdW": [0.73, 0.73, 8.1, 9.3, 10.2], "RPBE": [0.31, 0.31, 12.6, 13.0, 13.1], "log10_prefactor": 15.8}, {"step": "Cl* + H* → HCl*", "times": "2", "note": "Its lowest proposed path had no saddle. Any further barrier is the height of a pose on that path over the lowest one.", "rev-vdW-DF2": [2.01, 2.15, -7.9, -3.8, -0.8], "r²SCAN+rVV10": [2.18, 2.37, -10.3, -5.7, -2.5], "optB88-vdW": [1.92, 2.04, -6.7, -2.8, 0.0], "RPBE": [1.79, 1.79, -4.5, -1.0, 1.4], "log10_prefactor": 15.1}, {"step": "HCl* → HCl(g)", "times": "2", "rev-vdW-DF2": [0.36, 0.36, 10.6, 11.1, 11.4], "r²SCAN+rVV10": [0.47, 0.47, 9.4, 10.1, 10.6], "optB88-vdW": [0.37, 0.37, 10.5, 11.1, 11.4], "RPBE": [-0.12, 0.0, 13.0, 13.1, 13.1], "log10_prefactor": 14.3}]}]}, "competing_reactions": {"fastest_steps_of_each_reactant_and_ligand": {"RuCl2(CO)3*": [{"step": "RuCl2(CO)3* → RuCl(CO)3* + Cl*", "note": "In DFT further bonds parted beyond its top.", "rev-vdW-DF2": [-0.9, 0.03, 12.0, 12.1, 12.1], "r²SCAN+rVV10": [-1.03, 0.02, 12.1, 12.1, 12.1], "optB88-vdW": [-0.8, 0.03, 12.0, 12.0, 12.1], "RPBE": [-0.64, 0.01, 12.2, 12.2, 12.2], "bonds_at_the_saddle": "Ru–Cl 3.18 Å", "log10_prefactor": 12.3}, {"step": "RuCl2(CO)3* → RuCl2(CO)2* + CO*", "values": "as above"}, {"step": "RuCl2(CO)3* + H* → RuCl(CO)3* + HCl*", "note": "Its top isn't a converged saddle, but is held where a learned potential's was.", "rev-vdW-DF2": [1.11, -5.7, -2.4, -0.1], "r²SCAN+rVV10": [1.15, 1.88, -7.4, -3.8, -1.3], "optB88-vdW": [1.13, 1.66, -5.0, -1.8, 0.4], "RPBE": [1.14, 1.49, -3.2, -0.3, 1.7], "log10_prefactor": 12.8}, {"step": "RuCl2(CO)3* → RuCl2(CO)3(g)", "rev-vdW-DF2": [4.84, 4.84, -33.4, -24.5, -18.3], "r²SCAN+rVV10": [5.38, 5.38, -39.2, -29.3, -22.4], "optB88-vdW": [4.75, 4.75, -32.5, -23.7, -17.6], "RPBE": [2.7, 2.7, -10.6, -5.7, -2.3], "log10_prefactor": 18.0}], "N2H4*": [{"step": "N2H4* → 2 NH2*", "rev-vdW-DF2": [-1.65, 0.31, 10.5, 11.0, 11.3], "r²SCAN+rVV10": [-1.76, 0.4, 9.5, 10.2, 10.6], "optB88-vdW": [-1.67, 0.26, 11.0, 11.4, 11.7], "RPBE": [-1.59, 0.29, 10.7, 11.1, 11.4], "bonds_at_the_saddle": "N–N 1.89 Å", "log10_prefactor": 13.7}, {"step": "N2H4* → NH2NH* + H*", "values": "as above"}, {"step": "N2H4* → N2H4(g)", "rev-vdW-DF2": [1.74, 1.74, -0.6, 2.4, 4.5], "r²SCAN+rVV10": [1.91, 1.91, -2.5, 0.9, 3.2], "optB88-vdW": [1.68, 1.68, 0.0, 2.9, 5.0], "RPBE": [0.78, 0.78, 9.5, 10.8, 11.7], "log10_prefactor": 17.7}], "CO*": [{"step": "CO* → CO(g)", "values": "as above"}, {"step": "CO* → C* + O*", "rev-vdW-DF2": [-0.25, 2.03, -8.7, -5.1, -2.5], "r²SCAN+rVV10": [-0.44, 2.07, -9.1, -5.4, -2.8], "optB88-vdW": [-0.18, 2.13, -9.8, -5.9, -3.2], "RPBE": [0.21, 2.42, -12.9, -8.5, -5.4], "bonds_at_the_saddle": "C–O 1.77 Å", "log10_prefactor": 12.8}]}, "the_precursor_alone": {"about": "One dose and purge of the precursor on the clean face at 400 °C, in rev-vdW-DF2's simulation.", "gases_given_off_less_taken_up_per_nm2": {"CO(g)": 67, "RuCl2(CO)3(g)": -22, "Cl2(g)": 18, "[RuCl2(CO)3]2(g)": -0.29, "RuCl3(g)": 0.028}, "left_on_each_nm2": {"Cl*": 7.8}, "doubt": "For its gases to leave at 400 °C, the model's crowding has to weaken their binding: Cl2's by at least 2.9 eV. On a real face they may stay, or react in another way.", "one_of_its_routes": "RuCl2(CO)3(g) → Ru(s) + Cl2(g) + 3 CO(g)", "steps": [{"step": "RuCl2(CO)3(g) → RuCl2(CO)3*", "values": "as above"}, {"step": "RuCl2(CO)3* → RuCl2(CO)2* + CO*", "values": "as above"}, {"step": "RuCl2(CO)2* → RuCl2(CO)* + CO*", "values": "as above"}, {"step": "RuCl2(CO)* → RuCl2* + CO*", "values": "as above"}, {"step": "RuCl2* → RuCl* + Cl*", "values": "as above"}, {"step": "RuCl* → Ru* + Cl*", "values": "as above"}, {"step": "CO* → CO(g)", "times": "3", "values": "as above"}, {"step": "2 Cl* → Cl2(g)", "note": "No minimum was found for Cl2*, whose pieces stand for it.", "rev-vdW-DF2": [5.22, 5.22, -38.9, -29.4, -22.7], "r²SCAN+rVV10": [5.78, 5.78, -44.9, -34.3, -26.9], "optB88-vdW": [5.14, 5.14, -38.1, -28.7, -22.1], "RPBE": [4.19, 4.19, -28.0, -20.4, -15.0], "log10_prefactor": 16.5}, {"step": "Ru* → Ru(s)", "values": "as above"}]}, "by_thermodynamics": {"about": "Each reactant's most favourable overall reaction by itself or with the film, whatever its rate, among the calculated solids and this network's gases, by rev-vdW-DF2's free energy at 300 °C.", "[RuCl2(CO)3]2": {"reaction": "[RuCl2(CO)3]2(g) → 2 Ru(s) + 3 C(s) + 3 CO2(g) + 2 Cl2(g)", "electronic energy, and free energy at 200, 300 and 400 °C with each gas at 1 bar, in eV": {"rev-vdW-DF2": [2.17, -0.09, -0.54, -0.97], "r²SCAN+rVV10": [2.83, 0.57, 0.13, -0.3], "optB88-vdW": [2.59, 0.33, -0.11, -0.54], "RPBE": [2.49, 0.23, -0.21, -0.65]}, "agreement": "The functionals disagree on the sign at 300 °C, where they differ by up to 0.67 eV, or 271% of its mean size."}, "N2H4": {"reaction": "N2H4(g) → 2 H2(g) + N2(g)", "electronic energy, and free energy at 200, 300 and 400 °C with each gas at 1 bar, in eV": {"rev-vdW-DF2": [-0.21, -1.88, -2.13, -2.38], "r²SCAN+rVV10": [-0.06, -1.98, -2.23], "optB88-vdW": [-0.34, -2.0, -2.25, -2.51], "RPBE": [-0.4, -2.07, -2.32, -2.57]}}}, "decomposition_in_the_gas": {"method": "Single points in Gaussian bases in our DFT code, on PBE0-D3(BJ) structures, for the single steps that a search with the learned potential OrbMol-v2 found likeliest. Saddles have transition-state theory's rates, and bonds that break without one a ceiling, from rejoining at every collision. The rates are for 10 Pa of the vapour in 100 Pa of N2, and are forward ones alone, so less is lost where the products rejoin. Surfaces, chains and routes of several steps aren't counted, and can be far faster. Against 5 measured rates of silanes' and aluminium alkyls' eliminations at high pressure, the rates were off by a mean factor of 18.1 in ωB97M-V, 19.8 in PBE0-D3(BJ) and 86.0 in r²SCAN-D4. As free-energy barriers, in ωB97M-V, 8 differences between them of over 0.2 eV (0.68 on average) were 29% off, and 100% had the right sign. So ωB97M-V missed our pass mark (tenfold, with differences under 50% off and 85% right in sign). No transition metal's rate was checked, nor the slowing at low pressure. These rates aren't in the simulation.", "[RuCl2(CO)3]2": {"fastest_at_400_°C": "Ru2Cl4(CO)6 → Ru2Cl4(CO)5 + CO", "doubts": ["Some of these results are doubtful; see the notes after them."], "log10 of a ceiling on the calculated channels' forward rate per second at 200, 300 and 400 °C": {"ωB97M-V": [6.9, 6.8, 6.8], "PBE0-D3(BJ)": [6.9, 6.8, 6.4], "r²SCAN-D4": [6.8, 6.8, 6.2], "ωB97M(2)": [6.9, 6.8, 6.8], "CCSD(T)": [6.9, 6.8, 6.8]}, "note": "The rate also counts the bridged molecule's own channels, which fade as it splits, so it can fall with temperature.", "notes_on_the_results": {"doubts": ["The splitting of Ru2Cl4(CO)6 isn't counted as decomposition. In ωB97M-V, under 0.1% of the formula units in 10 Pa are single RuCl2(CO)3 at 100 °C, and 6.03% at 400 °C. The total lacks their reactions with each other, and the oligomers' own channels, but for a neutral ligand's loss."]}}, "N2H4": {"fastest_at_400_°C": "N2H4 → 2 NH2", "doubts": ["The total lacks N2H4 → NHNH + H2, which has no rate but may be faster."], "log10 of a ceiling on the calculated channels' forward rate per second at 200, 300 and 400 °C": {"ωB97M-V": [-16.7, -11.6, -8.0], "PBE0-D3(BJ)": [-16.1, -11.1, -7.6], "r²SCAN-D4": [-13.5, -9.0, -5.9], "ωB97M(2)": [-16.8, -11.7, -8.1], "CCSD(T)": [-15.6, -10.7, -7.3]}}}}, "simulated_growth": {"about": "Simulated every 25 °C. Growth is the metal's atoms a nm² in the last cycle, and counts from 0.15. It's unlimited, as in chemical vapour deposition, if it's over 30 or if a dose of the precursor by itself still deposits over a quarter as much after 200 to 1,900 s of it, on the shared steps, which lack any traps or routes that this cycle's add. That deposit may then still be changing, by tenfold or more. What one reactant deposits otherwise is named at about that share, and etching is a net loss of the metal. Such rates assume an endless supply of gas. Self-limited growth needn't be saturated, since the cycle may clear the residues that stop a reactant by itself. A window is where growth is self-limited, the metal's share of the deposit is within 9 at.% of the film's, the precursor doesn't go on depositing with its residues, and no foreign solid is named. One is named only if it's favoured at the end of every dose (in unlimited growth, of the precursor's), among the elements and the incomplete set of compounds, nearly all binary, that were calculated. The face also has to hold over one atom a nm² of each of its foreign elements, even if only in whole ligands, so a solid may be favoured within a window too. Of several, the one that gains most for each of its atoms is named, though another may be more stable. All four functionals put every checked deposition from a halide, a carbonyl or RuO4 too far uphill, by about half of its enthalpy's mean size, so a lack of growth, or etching, may be false even where they agree.", "doubt": "Its outcome depends on steps whose tops weren't found. The precursor's carbon has no sink in the model's main runs, so any that stays shuts the face, and limits the growth by assumption. A lack of deposition by the precursor alone, or a window's upper end, is therefore no sign that it's stable. In the other limit, if its carbon can also become graphite with no barrier, which may be too easy, the precursor alone first goes on depositing at 300 °C in rev-vdW-DF2. Only bare C atoms and chains become graphite, so any other fragments can jam the face, and delay that by over 100 K. RuCl3 (which is assumed to be as volatile as RuI3) leaves as fast as its vapour pressure in the model allows at 425 to 475 °C in rev-vdW-DF2; 375 to 550 °C in r²SCAN+rVV10; 425 to 525 °C in optB88-vdW. That rate is an upper bound, and the pressure can be several powers of ten off, so any etching, onset or end of growth there is unsure. Whether rev-vdW-DF2 has a window rests on which adsorbates are assumed to crowd each other.", "rev-vdW-DF2": {"°C": [100, 150, 200, 250, 300, 350, 400], "Ru in a cycle": [0, 0, 0.0088, 0.17, 0.7, 3.3, 19], "Ru from the precursor alone, with no sink for its carbon": [0, 0, 0, 0.019, 0.3, 2.7, 18], "Ru from the precursor alone, if its residues can form solids, and its carbon graphite, with no barrier": [0, 0, 0, 0.019, 0.3, 2.7, 18], "still_changing_in_the_last_cycle": "50 °C", "C left in broken ligands by its first dose": [0, 0, 0, 0, 0, 0, 0], "at_225_°C_where_the_cycles_give_no_growth": {"left_on_each_nm2": {"Cl*": 8.7, "N*": 8.6, "NH*": 0.33}, "most_limiting_step": "Cl* + H* → HCl*, in the dose and purge of N2H4. Its barrier on the bare face is 2.15 eV. Made ten times faster both ways, it raises the growth a few cycles later from 0.049 to 0.23, the most of 20 tried that pile up no residue. Over the last 20 of 200 more cycles the mean growth is 0.23 with that haste, and 0.049 without."}}, "r²SCAN+rVV10": {"outcomes": {"50 to 275 °C": "no growth of Ru", "300 to 325 °C": "self-limited growth", "350 to 650 °C": "unlimited growth"}, "°C": [100, 150, 200, 250, 300, 350, 400], "Ru in a cycle": [0, 0, 0, 0.022, 0.25, 0.66, 2.0], "Ru from the precursor alone, with no sink for its carbon": [0, 0, 0, 0, 0.011, 0.17, 1.4], "Ru from the precursor alone, if its residues can form solids, and its carbon graphite, with no barrier": [0, 0, 0, 0, 0.011, 0.17, 1.4], "C left in broken ligands by its first dose": [0, 0, 0, 0, 0, 0, 0], "at_275_°C_where_the_cycles_give_no_growth": {"left_on_each_nm2": {"Cl*": 8.6, "N*": 8.3, "NH*": 0.75, "H*": 0.096}, "most_limiting_step": "Cl* + H* → HCl*, in the dose and purge of N2H4. Its barrier on the bare face is 2.37 eV. Made ten times faster both ways, it raises the growth a few cycles later from 0.093 to 0.38, the most of 20 tried that pile up no residue. Over the last 20 of 200 more cycles the mean growth is 0.38 with that haste, and 0.093 without."}}, "optB88-vdW": {"outcomes": {"50 to 250 °C": "no growth of Ru", "275 to 300 °C": "self-limited growth", "325 to 650 °C": "unlimited growth"}, "°C": [100, 150, 200, 250, 300, 350, 400], "Ru in a cycle": [0, 0, 0.0061, 0.11, 0.57, 2.3, 13], "Ru from the precursor alone, with no sink for its carbon": [0, 0, 0, 0.0072, 0.14, 1.5, 12], "Ru from the precursor alone, if its residues can form solids, and its carbon graphite, with no barrier": [0, 0, 0, 0.0072, 0.14, 1.5, 12], "C left in broken ligands by its first dose": [0, 0, 0, 0, 0, 0, 0], "at_250_°C_where_the_cycles_give_no_growth": {"left_on_each_nm2": {"Cl*": 8.7, "N*": 8.4}, "most_limiting_step": "Cl* + H* → HCl*, in the dose and purge of N2H4. Its barrier on the bare face is 2.04 eV. Made ten times faster both ways, it raises the growth a few cycles later from 0.11 to 0.36, the most of 20 tried that pile up no residue. Over the last 20 of 200 more cycles the mean growth is 0.36 with that haste, and 0.11 without."}}, "RPBE": {"outcomes": {"50 to 300 °C": "no growth of Ru", "325 to 650 °C": "unlimited growth"}, "°C": [100, 150, 200, 250, 300, 350, 400], "Ru in a cycle": [0, 0, 0, 0.0085, 0.077, 0.61, 2.9], "Ru from the precursor alone, with no sink for its carbon": [0, 0, 0, 0, 0.038, 0.3, 1.9], "Ru from the precursor alone, if its residues can form solids, and its carbon graphite, with no barrier": [0, 0, 0, 0, 0.038, 0.3, 1.9], "C left in broken ligands by its first dose": [0, 0, 0, 0, 0, 0, 0], "at_300_°C_where_the_cycles_give_no_growth": {"left_on_each_nm2": {"N*": 6.8, "Cl*": 6.8}, "most_limiting_step": "2 Cl* → Cl2(g), in the dose and purge of [RuCl2(CO)3]2. Its barrier on the bare face is 4.19 eV. Made ten times faster both ways, it raises the growth a few cycles later from 0.077 to 0.19, the most of 18 tried that pile up no residue. Over the last 20 of 200 more cycles the mean growth is 0.19 with that haste, and 0.077 without."}}, "rev-vdW-DF2, if every adsorbate crowds every other": {"50 to 275 °C": "no growth of Ru", "300 to 650 °C": "unlimited growth"}, "rev-vdW-DF2, if a metal atom can join or leave the film with one halogen, as at a kink": {"50 to 225 °C": "no growth of Ru", "250 to 275 °C": "self-limited growth", "300 to 650 °C": "unlimited growth"}}, "one_simulated_cycle": {"about": "Cycle 6 of rev-vdW-DF2's simulation at 275 °C, on each nm². Only the largest amounts are given.", "doses": [{"dose": "[RuCl2(CO)3]2", "gases_given_off_less_taken_up": {"CO(g)": 1.2, "RuCl2(CO)3(g)": -0.33, "Cl2(g)": 0.089, "N2(g)": 0.042, "[RuCl2(CO)3]2(g)": -0.033, "HCl(g)": 0.01}, "left_after_its_purge": {"Cl*": 8.7, "N*": 7.9}}, {"dose": "N2H4", "gases_given_off_less_taken_up": {"H2(g)": 5.3, "N2H4(g)": -3.1, "N2(g)": 2.5, "HCl(g)": 0.6, "NHNH(g)": 0.57, "Cl2(g)": 0.0052}, "left_after_its_purge": {"Cl*": 8.0, "N*": 8.0}}]}, "simulated_window_up_to_400_°C": {"rev-vdW-DF2": "250 to 275 °C", "r²SCAN+rVV10": "300 to 325 °C", "optB88-vdW": "275 to 300 °C", "RPBE": "none", "agreement": "The functionals disagree on whether there is one.", "rev-vdW-DF2, if every adsorbate crowds every other": "none", "rev-vdW-DF2, if the steps whose tops weren't found have no barrier": "100 to 300 °C", "rev-vdW-DF2, if a metal atom can join or leave the film with one halogen, as at a kink": "250 to 275 °C", "what the precursor's own deposition leaves of each window if its carbon can also become graphite with no barrier": {"rev-vdW-DF2": "250 to 275 °C", "r²SCAN+rVV10": "300 to 325 °C", "optB88-vdW": "275 to 300 °C"}}}